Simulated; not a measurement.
{"formula": "BaSrAg2", "space_group": "Amm2", "property": "surface energy and work function", "of": {"face": "(1 0 0)", "terminations": ["SrAg, with BaAg at 2.43 Å beneath it as cut", "BaAg, with SrAg at 2.43 Å beneath it as cut"]}, "method": {"name": "r²SCAN on a slab", "program": "dft", "known_error": "In our r²SCAN tests, work functions were 0.2 eV too low on average and up to 0.7 (37 faces of 16 crystals), and five elements' mean surface energies within 21% of measurement; compounds' are untested."}, "notes": ["The surface stress is rough: in our test on one face of a metal, it went from 0.8 to 1.9 N/m with the mesh and the thickness.", "The cut breaks 10.7 Ba–Sr (4.18 to 4.31 Å), 7.1 Ba–Ag (3.47 Å), 7.1 Sr–Ag (3.44 Å) and 3.6 Ag–Ag (2.92 Å) bonds per nm², for the two new faces together.", "The slab's two sides differ, so its energy and stress are their means, and any pair of numbers is in the order of the terminations.", "The slab is bare and stoichiometric. A learned potential (PET-OMat) chose its cut and starting positions, from which r²SCAN relaxed it, with its middle held. A reconstruction may have been missed, and no other thickness was tried."], "structure": {"cell": {"a": 4.864, "b": 4.571, "c": 12.269}, "sites": [["Ba", "2a", 0, 0, 0], ["Sr", "2b", 0.5, 0, 0.2774], ["Ag", "2a", 0, 0, 0.7111], ["Ag", "2b", 0.5, 0, 0.5787]], "relaxed_in": "r²SCAN", "starting_structure": "a calculated one from the Alexandria database", "slab": {"atoms": 12, "thickness_A": 14.6, "surface_cell": {"a": 4.57, "b": 6.55, "gamma": 110.4}}}, "values": {"mean_surface_energy_J_per_m2": 0.53, "work_function_eV": [2.76, 2.36], "mean_tensile_surface_stress_averaged_over_directions_N_per_m": 0.5, "outer_atoms_move_out_from_slab_middle_A": [{"Sr": -0.07, "Ag": -0.15}, {"Ba": 0.08, "Ag": -0.24}]}, "ground_state": {"method": "r²SCAN", "program": "dft", "energy_above_hull_meV_per_atom": 8, "magnetic_order": "none"}, "notes_on_the_results": {"notes": ["Another cut of this face gives 0.63 J/m²."]}, "run_times": {"this_property": ["The learned potential PET-OMat, first guess at the structure, which DFT may not use (4 atoms): 27 s on 4 vCPUs (AMD EPYC).", "The learned potential PET-OMat, screening and relaxations of candidate slabs, 3 runs (at most 112 atoms): from 24 s (1 face) to 1.9 min (12 faces) on 16 vCPUs, summing to 2.8 min.", "r²SCAN relaxation in a fixed cell, 5 runs (cell with vacuum, 4 steps): from 27 s (12 atoms, 64 k-points) to 64 s (32 atoms, 24 k-points) on 16 vCPUs, summing to 3.6 min.", "r²SCAN single point, 7 runs: from 28 s (16 atoms, 108 k-points, cell with vacuum) to 1.9 min (32 atoms, 60 k-points, cell with vacuum) on 16 vCPUs, summing to 6.1 min.", "r²SCAN single point, 3 runs (4 atoms): from 65 s (2,016 k-points) to 94 s (1,728 k-points) on 4 vCPUs (Intel Xeon), summing to 4.0 min.", "Together these used 3.6 vCPU-hours.", "These runs were for 5 cuts of its faces together."]}}